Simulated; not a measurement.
{"formula": "C35H30BrFN4O4", "space_group": "P1", "property": "electric field gradients and quadrupole couplings", "method": {"name": "r²SCAN+rVV10", "program": "dft", "known_error": "In our tests on 74 crystals, 83 quadrupole couplings of various elements lay typically 10% from the measured ones, and within 25% four times in five, though small ones can be far off."}, "notes": ["The gradients are for atoms at rest. Vzz is the tensor's principal value of largest size. A coupling is the size of eQVzz/h, for the isotope's tabulated quadrupole moment Q (Stone, IAEA, INDC(NDS)-0833, 2021). A site's number counts its element's sites in the structure's order.", "Our tests had no ²H, and no ¹⁴N in a molecule. Where water or a CH₃, NH₃ or NH₄ group turns, a measured coupling is an average, and can be far smaller.", "The remaining notes are on the crystal's structure and ground state.", "In a crystal of molecules, the gap in r²SCAN+rVV10 was typically 35 to 45% narrower than by G₀W₀ in our tests."], "caution": "Some of these results are doubtful; see the notes after them.", "values": {"sites": {"C1": {"Vzz_1e21_V_per_m2": 3.04, "asymmetry": 0.13}, "C2": {"Vzz_1e21_V_per_m2": -3.58, "asymmetry": 0.55}, "C3": {"Vzz_1e21_V_per_m2": 3.02, "asymmetry": 0.09}, "C4": {"Vzz_1e21_V_per_m2": 2.64, "asymmetry": 0.09}, "C5": {"Vzz_1e21_V_per_m2": 2.8, "asymmetry": 0.15}, "C6": {"Vzz_1e21_V_per_m2": 2.02, "asymmetry": 0.77}, "C7": {"Vzz_1e21_V_per_m2": 3.2, "asymmetry": 0.09}, "C8": {"Vzz_1e21_V_per_m2": 2.69, "asymmetry": 0.26}, "C9": {"Vzz_1e21_V_per_m2": 1.73, "asymmetry": 0.76}, "C10": {"Vzz_1e21_V_per_m2": 4.72, "asymmetry": 0.05}, "C11": {"Vzz_1e21_V_per_m2": 2.87, "asymmetry": 0.11}, "C12": {"Vzz_1e21_V_per_m2": -1.55, "asymmetry": 0.86}, "C13": {"Vzz_1e21_V_per_m2": 2.81, "asymmetry": 0.57}, "C14": {"Vzz_1e21_V_per_m2": 2.19, "asymmetry": 0.26}, "C15": {"Vzz_1e21_V_per_m2": 2.78, "asymmetry": 0.23}, "C16": {"Vzz_1e21_V_per_m2": 1.74, "asymmetry": 0.45}, "C17": {"Vzz_1e21_V_per_m2": -3.08, "asymmetry": 0.06}, "C18": {"Vzz_1e21_V_per_m2": 3.18, "asymmetry": 0.09}, "C19": {"Vzz_1e21_V_per_m2": -2.93, "asymmetry": 0.56}, "C20": {"Vzz_1e21_V_per_m2": 2.34, "asymmetry": 0.9}, "C21": {"Vzz_1e21_V_per_m2": 3.08, "asymmetry": 0.55}, "C22": {"Vzz_1e21_V_per_m2": 0.72, "asymmetry": 0.49}, "C23": {"Vzz_1e21_V_per_m2": 3.32, "asymmetry": 0.03}, "C24": {"Vzz_1e21_V_per_m2": 2.87, "asymmetry": 0.21}, "C25": {"Vzz_1e21_V_per_m2": 0.76, "asymmetry": 0.29}, "C26": {"Vzz_1e21_V_per_m2": 5.18, "asymmetry": 0.07}, "C27": {"Vzz_1e21_V_per_m2": 2.91, "asymmetry": 0.19}, "C28": {"Vzz_1e21_V_per_m2": 3.2, "asymmetry": 0.32}, "C29": {"Vzz_1e21_V_per_m2": 2.52, "asymmetry": 0.67}, "C30": {"Vzz_1e21_V_per_m2": 3.03, "asymmetry": 0.16}, "C31": {"Vzz_1e21_V_per_m2": 0.78, "asymmetry": 0.46}, "C32": {"Vzz_1e21_V_per_m2": 2.61, "asymmetry": 0.18}, "C33": {"Vzz_1e21_V_per_m2": 2.96, "asymmetry": 0.23}, "C34": {"Vzz_1e21_V_per_m2": 2.71, "asymmetry": 0.24}, "C35": {"Vzz_1e21_V_per_m2": 3.08, "asymmetry": 0.1}, "H1": {"Vzz_1e21_V_per_m2": 2.9, "asymmetry": 0.05, "isotope": "2H", "quadrupole_coupling_size_MHz": 0.201, "highest_NQR_line_MHz": 0.153}, "H2": {"Vzz_1e21_V_per_m2": 2.89, "asymmetry": 0.06, "isotope": "2H", "quadrupole_coupling_size_MHz": 0.2, "highest_NQR_line_MHz": 0.153}, "H3": {"Vzz_1e21_V_per_m2": 2.88, "asymmetry": 0.06, "isotope": "2H", "quadrupole_coupling_size_MHz": 0.199, "highest_NQR_line_MHz": 0.152}, "H4": {"Vzz_1e21_V_per_m2": 2.84, "asymmetry": 0.06, "isotope": "2H", "quadrupole_coupling_size_MHz": 0.197, "highest_NQR_line_MHz": 0.15}, "H5": {"Vzz_1e21_V_per_m2": 2.87, "asymmetry": 0.06, "isotope": "2H", "quadrupole_coupling_size_MHz": 0.199, "highest_NQR_line_MHz": 0.152}, "H6": {"Vzz_1e21_V_per_m2": 2.85, "asymmetry": 0.07, "isotope": "2H", "quadrupole_coupling_size_MHz": 0.197, "highest_NQR_line_MHz": 0.151}, "H7": {"Vzz_1e21_V_per_m2": 3.2, "asymmetry": 0.24, "isotope": "2H", "quadrupole_coupling_size_MHz": 0.221, "highest_NQR_line_MHz": 0.179}, "H8": {"Vzz_1e21_V_per_m2": 2.85, "asymmetry": 0.06, "isotope": "2H", "quadrupole_coupling_size_MHz": 0.197, "highest_NQR_line_MHz": 0.151}, "H9": {"Vzz_1e21_V_per_m2": 2.85, "asymmetry": 0.05, "isotope": "2H", "quadrupole_coupling_size_MHz": 0.197, "highest_NQR_line_MHz": 0.15}, "H10": {"Vzz_1e21_V_per_m2": 2.89, "asymmetry": 0.08, "isotope": "2H", "quadrupole_coupling_size_MHz": 0.199, "highest_NQR_line_MHz": 0.154}, "H11": {"Vzz_1e21_V_per_m2": 2.82, "asymmetry": 0.04, "isotope": "2H", "quadrupole_coupling_size_MHz": 0.195, "highest_NQR_line_MHz": 0.148}, "H12": {"Vzz_1e21_V_per_m2": 2.81, "asymmetry": 0.03, "isotope": "2H", "quadrupole_coupling_size_MHz": 0.194, "highest_NQR_line_MHz": 0.147}, "H13": {"Vzz_1e21_V_per_m2": 2.81, "asymmetry": 0.02, "isotope": "2H", "quadrupole_coupling_size_MHz": 0.194, "highest_NQR_line_MHz": 0.147}, "H14": {"Vzz_1e21_V_per_m2": 2.66, "asymmetry": 0.07, "isotope": "2H", "quadrupole_coupling_size_MHz": 0.184, "highest_NQR_line_MHz": 0.141}, "H15": {"Vzz_1e21_V_per_m2": 2.85, "asymmetry": 0.04, "isotope": "2H", "quadrupole_coupling_size_MHz": 0.197, "highest_NQR_line_MHz": 0.15}, "H16": {"Vzz_1e21_V_per_m2": 2.83, "asymmetry": 0.04, "isotope": "2H", "quadrupole_coupling_size_MHz": 0.195, "highest_NQR_line_MHz": 0.148}, "H17": {"Vzz_1e21_V_per_m2": 2.87, "asymmetry": 0.07, "isotope": "2H", "quadrupole_coupling_size_MHz": 0.198, "highest_NQR_line_MHz": 0.152}, "H18": {"Vzz_1e21_V_per_m2": 2.8, "asymmetry": 0.03, "isotope": "2H", "quadrupole_coupling_size_MHz": 0.194, "highest_NQR_line_MHz": 0.147}, "H19": {"Vzz_1e21_V_per_m2": 2.8, "asymmetry": 0.03, "isotope": "2H", "quadrupole_coupling_size_MHz": 0.194, "highest_NQR_line_MHz": 0.147}, "H20": {"Vzz_1e21_V_per_m2": 2.72, "asymmetry": 0.08, "isotope": "2H", "quadrupole_coupling_size_MHz": 0.188, "highest_NQR_line_MHz": 0.145}, "H21": {"Vzz_1e21_V_per_m2": 2.71, "asymmetry": 0.07, "isotope": "2H", "quadrupole_coupling_size_MHz": 0.187, "highest_NQR_line_MHz": 0.144}, "H22": {"Vzz_1e21_V_per_m2": 2.91, "asymmetry": 0.06, "isotope": "2H", "quadrupole_coupling_size_MHz": 0.201, "highest_NQR_line_MHz": 0.154}, "H23": {"Vzz_1e21_V_per_m2": 2.84, "asymmetry": 0.03, "isotope": "2H", "quadrupole_coupling_size_MHz": 0.197, "highest_NQR_line_MHz": 0.149}, "H24": {"Vzz_1e21_V_per_m2": 2.84, "asymmetry": 0.06, "isotope": "2H", "quadrupole_coupling_size_MHz": 0.196, "highest_NQR_line_MHz": 0.15}, "H25": {"Vzz_1e21_V_per_m2": 2.82, "asymmetry": 0.03, "isotope": "2H", "quadrupole_coupling_size_MHz": 0.195, "highest_NQR_line_MHz": 0.148}, "H26": {"Vzz_1e21_V_per_m2": 2.8, "asymmetry": 0.03, "isotope": "2H", "quadrupole_coupling_size_MHz": 0.194, "highest_NQR_line_MHz": 0.147}, "H27": {"Vzz_1e21_V_per_m2": 2.86, "asymmetry": 0.08, "isotope": "2H", "quadrupole_coupling_size_MHz": 0.198, "highest_NQR_line_MHz": 0.152}, "H28": {"Vzz_1e21_V_per_m2": 2.9, "asymmetry": 0.06, "isotope": "2H", "quadrupole_coupling_size_MHz": 0.201, "highest_NQR_line_MHz": 0.153}, "H29": {"Vzz_1e21_V_per_m2": 2.92, "asymmetry": 0.06, "isotope": "2H", "quadrupole_coupling_size_MHz": 0.202, "highest_NQR_line_MHz": 0.154}, "H30": {"Vzz_1e21_V_per_m2": 2.89, "asymmetry": 0.07, "isotope": "2H", "quadrupole_coupling_size_MHz": 0.2, "highest_NQR_line_MHz": 0.154}, "O1": {"Vzz_1e21_V_per_m2": -14.1, "asymmetry": 0.15, "isotope": "17O", "quadrupole_coupling_size_MHz": 8.75, "highest_NQR_line_MHz": 2.61}, "O2": {"Vzz_1e21_V_per_m2": 16.1, "asymmetry": 0.47, "isotope": "17O", "quadrupole_coupling_size_MHz": 9.95, "highest_NQR_line_MHz": 2.87}, "O3": {"Vzz_1e21_V_per_m2": -13.2, "asymmetry": 0.46, "isotope": "17O", "quadrupole_coupling_size_MHz": 8.14, "highest_NQR_line_MHz": 2.35}, "O4": {"Vzz_1e21_V_per_m2": -14.0, "asymmetry": 0.15, "isotope": "17O", "quadrupole_coupling_size_MHz": 8.66, "highest_NQR_line_MHz": 2.59}, "N1": {"Vzz_1e21_V_per_m2": -10.6, "asymmetry": 0.38, "isotope": "14N", "quadrupole_coupling_size_MHz": 5.24, "highest_NQR_line_MHz": 4.43}, "N2": {"Vzz_1e21_V_per_m2": -9.37, "asymmetry": 0.46, "isotope": "14N", "quadrupole_coupling_size_MHz": 4.63, "highest_NQR_line_MHz": 4.0}, "N3": {"Vzz_1e21_V_per_m2": -9.61, "asymmetry": 0.39, "isotope": "14N", "quadrupole_coupling_size_MHz": 4.75, "highest_NQR_line_MHz": 4.02}, "N4": {"Vzz_1e21_V_per_m2": -7.57, "asymmetry": 0.1, "isotope": "14N", "quadrupole_coupling_size_MHz": 3.74, "highest_NQR_line_MHz": 2.9}, "Br": {"Vzz_1e21_V_per_m2": 73.4, "asymmetry": 0.05, "Vzz_axis": "towards a neighbouring C", "isotope": "79Br", "quadrupole_coupling_size_MHz": 548, "highest_NQR_line_MHz": 274}, "F": {"Vzz_1e21_V_per_m2": 29.6, "asymmetry": 0.01}}}, "structure": {"cell": {"a": 8.289, "b": 9.558, "c": 11.259, "alpha": 109.7, "beta": 95, "gamma": 111.38}, "sites": [["C", "1a", 0, 0, 0], ["C", "1a", -0.016, 0.4715, 0.4746], ["C", "1a", 0.0072, 0.9641, 0.1097], ["C", "1a", 0.0265, 0.4666, 0.8912], ["C", "1a", 0.0682, 0.3314, 0.8544], ["C", "1a", 0.1157, 0.2533, 0.5004], ["C", "1a", 0.138, 0.6116, 0.8839], ["C", "1a", 0.1351, 0.4706, 0.4301], ["C", "1a", 0.1826, 0.1367, 0.5129], ["C", "1a", 0.1859, 0.084, 0.6253], ["C", "1a", 0.1996, 0.3599, 0.4422], ["C", "1a", 0.2215, 0.3445, 0.8106], ["C", "1a", 0.2693, -0.0404, 0.5783], ["C", "1a", 0.2946, 0.6269, 0.8414], ["C", "1a", 0.2984, 0.7535, 0.2628], ["C", "1a", 0.2976, 0.2209, 0.7604], ["C", "1a", 0.3335, 0.4916, 0.8056], ["C", "1a", 0.3812, 0.6592, 0.196], ["C", "1a", 0.3873, 0.8717, 0.3875], ["C", "1a", 0.4416, 0.2186, 0.9568], ["C", "1a", 0.4783, 0.3264, 0.7388], ["C", "1a", 0.5171, 0.2448, 0.2317], ["C", "1a", 0.551, 0.685, 0.253], ["C", "1a", 0.5573, 0.8994, 0.4452], ["C", "1a", 0.5892, 0.0081, 0.1247], ["C", "1a", 0.5928, 0.1671, 0.123], ["C", "1a", 0.6397, 0.8066, 0.3766], ["C", "1a", 0.6285, 0.6087, 0.7494], ["C", "1a", 0.7576, 0.7334, 0.8777], ["C", "1a", 0.7653, 0.6978, 0.9876], ["C", "1a", 0.7787, 0.2791, 0.1233], ["C", "1a", 0.8761, 0.8853, 0.8845], ["C", "1a", 0.8902, 0.8128, 0.1027], ["C", "1a", 0.8986, 0.3676, 0.5328], ["C", "1a", 0.9663, 0.2598, 0.5465], ["H", "1a", -0.0192, 0.2176, 0.8585], ["H", "1a", 0.091, 0.1178, 0.0045], ["H", "1a", 0.102, 0.0532, 0.2005], ["H", "1a", 0.1039, 0.7156, 0.9127], ["H", "1a", 0.1663, 0.7352, 0.2195], ["H", "1a", 0.2013, 0.5548, 0.3871], ["H", "1a", 0.2914, 0.0168, 0.7954], ["H", "1a", 0.3176, 0.3575, 0.4086], ["H", "1a", 0.314, 0.5654, 0.0991], ["H", "1a", 0.3814, 0.7409, 0.8374], ["H", "1a", 0.3833, 0.1576, 0.2231], ["H", "1a", 0.4529, 0.9231, 0.1131], ["H", "1a", 0.5136, 0.3571, 0.2305], ["H", "1a", 0.5735, 0.668, 0.6998], ["H", "1a", 0.6124, 0.6094, 0.1997], ["H", "1a", 0.5996, 0.2734, 0.325], ["H", "1a", 0.6211, 0.9927, 0.5426], ["H", "1a", 0.643, -0.0489, 0.0467], ["H", "1a", 0.6698, 0.0318, 0.2172], ["H", "1a", 0.6733, 0.581, 0.9841], ["H", "1a", 0.6989, 0.5515, 0.6858], ["H", "1a", 0.7743, 0.8315, 0.4201], ["H", "1a", 0.7894, 0.3998, 0.134], ["H", "1a", 0.7815, 0.3689, 0.568], ["H", "1a", 0.8131, 0.2232, 0.0332], ["H", "1a", 0.8748, 0.2921, 0.2035], ["H", "1a", 0.8717, 0.9132, 0.7987], ["H", "1a", 0.8946, 0.7847, 0.1883], ["H", "1a", 0.9012, 0.1796, 0.5927], ["H", "1a", 0.9057, 0.4579, 0.9241], ["O", "1a", 0.2956, 0.8758, 0.6316], ["O", "1a", 0.4679, 0.1107, -0.0028], ["O", "1a", 0.5137, 0.3676, 0.0117], ["O", "1a", 0.5906, 0.2787, 0.7038], ["N", "1a", 0.2517, 0.067, 0.4255], ["N", "1a", 0.3044, -0.0365, 0.4635], ["N", "1a", 0.3161, 0.1366, 0.8419], ["N", "1a", 0.4816, 0.477, 0.7605], ["Br", "1a", 0.8865, 0.6152, 0.4537], ["F", "1a", 0.0153, 0.0021, 0.6382]], "relaxed_in": "r²SCAN+rVV10", "starting_structure": "a measured one from the Crystallography Open Database"}, "ground_state": {"method": "r²SCAN+rVV10", "program": "dft", "energy_above_hull_meV_per_atom": 239, "magnetic_order": "none"}, "notes_on_the_results": {"notes": ["By Löwdin's projections, Br's p orbital along the axis of Vzz holds 1.21 electrons, and the two across it 1.94 each on average. These counts move charge from anions to cations, so they compare only between sites with like neighbours, and to about 0.03 electron. In our tests such counts followed large changes of a gradient, but not always those of about 10%.", "Where the asymmetry is near 1, Vzz's sign and axis say little.", "The remaining notes are on the crystal's structure and ground state.", "The crystal's relaxation moved far from the starting structure.", "Its volume ends 8% smaller than in the measured structure from which it began. The calculation leaves out thermal and zero-point expansion."]}, "run_times": {"this_property": ["r²SCAN+rVV10 single point with electric field gradients (75 atoms, 60 k-points): 1.8 min on 16 vCPUs (Intel Xeon).", "r²SCAN+rVV10 single point (75 atoms, 60 k-points): 2.4 min on 16 vCPUs (Intel Xeon).", "Together these used 67 vCPU-minutes."]}}